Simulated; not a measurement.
{"material": "AlN with Ca on 8.33% of the cation sites and Hf on 8.33% of the cation sites, as a (0001) film at -2% biaxial strain", "series": ["AlN with 4 X on cation sites and 4 Hf on cation sites, in a cell of 48 formula units, as a film at -2% strain: the element X changes", "AlN with 4 Ca on cation sites and 4 X on cation sites, in a cell of 48 formula units, as a film at -2% strain: the element X changes", "AlN with 4 Ca on cation sites and 4 Hf on cation sites, in a cell of 48 formula units, as a film: the strain changes", "AlN with n Ca on cation sites and n Hf on cation sites, in a cell of 48 formula units, as a film at -2% strain: the number n changes"], "method": "Plane-wave PAW DFT in our DFT code, with static nuclei, in a neutral periodic cell of 48 formula units, Al40Ca4Hf4N48. Structures were searched with the learned potential PET-MAD, which also proposed the steps, and relaxed on r²SCAN+rVV10's forces at the k-point (¼, ¼, ¼). Values in r²SCAN, PBEsol and LDA are each relaxed again in that functional, on its own lattice, and HSE06's are single points on the r²SCAN+rVV10 structures. Energies, gaps and charges are taken on four k-points that include Γ, after a search for lower electronic states, which also tries spin in the main method, and in the others if the gap is narrow. A gap is between the last filled and the first empty level there, a defect's included. The smooth cutoff is centred at 570 eV, or 510 eV in HSE06. The film is a bulk cell with no surfaces, whose plane is held at this strain from the same composition's stress-free wurtzite phase (positive is tensile). Its height is free. The cations are in one fixed quasi-random arrangement. Coordinations are Hoppe's effective ones, with their weighted bond lengths. The dopants' and vacancies' sites aren't searched again in the reversed state, so it can differ in energy. Uniform reversal is a climbing elastic band on which the columns of atoms along c are held in step. The atoms are otherwise free. A barrier is its top over the starting state. That top wasn't tested for a second unstable direction, so a lower way may lie beside it. The polarisation is half the charge that a reversal moves along c, by Berry phases. Those phases, and the images' and the reversed state's energies, are at (¼, ¼, ¼). The steepest slope is the field along c at which the band's own path would run downhill throughout. Nothing is relaxed in a field, so it only estimates the intrinsic coercive field. Real films switch by nuclei and moving walls, at lower fields. The free path holds no atoms, and its barrier depends on the cell's size. It was searched with PET-MAD, on which its way between the saddles rests. The other methods have only the saddle that is highest in the main one.", "known_errors": ["The checks against measurements give mean differences, for r²SCAN+rVV10 unless another method is named. Our marks were set beforehand. A value's is in brackets, and changes between compositions or stresses have to be within 50% of their size, with 80% going the right way.", "The polarisation, against the remanent one of AlScN, AlBN, AlYN, AlGdN, GaScN and ZnMgO films: 7% off on 15 values (mark 10%); the changes are 37% off; 6 of 6 go the right way. This met our marks.", "The steepest slope of a uniform reversal's energy against its polarisation, in stress-free cells, against alloy films' coercive fields: 4.0 times as large on 9 values (mark 50%). This missed our marks. In clamped AlScN it's 6 times. Films switch by nuclei and moving walls.", "That slope's relative changes, against those of coercive fields: the changes are 39% off; 12 of 14 go the right way. This met our marks.", "Barriers have no measured values. Other dopants weren't checked, nor the effects of vacancies.", "VASP's r²SCAN+rVV10 differs by 1% on 6 barriers (of 228 meV per formula unit on average).", "In undoped crystals, on 24 barriers (of 409 meV per formula unit on average), the differences from the RPA are 3% for r²SCAN+rVV10, 4% for r²SCAN, 8% for PBEsol, 4% for LDA and 2% for HSE06.", "The free path is searched twice, the second time harder, and the lower sound one is kept. ", "Our DFT code warns that the Berry phases' mesh is coarse, but 2×2×4 k-points changed 7 polarisations by 0.2% at most.", "Another quasi-random arrangement of the dopants changed 12 uniform barriers by 4% on average, and 19 meV per formula unit at most."], "starting_state": {"r²SCAN+rVV10": {"a_A": 3.139, "c_A": 5.122, "c_over_a": 1.632, "mean_u": 0.3796, "least_and_most_buckling_of_a_column_A": [0.3, 0.72], "volume_per_cation_site_A3": 21.85, "by_element": {"Al": {"coordination": 3.9, "bond_A": 1.884, "bader_charge_e": 2.5}, "Ca": {"coordination": 4.0, "bond_A": 2.229, "bader_charge_e": 1.42}, "Hf": {"coordination": 4.1, "bond_A": 2.036, "bader_charge_e": 2.32}, "N": {"coordination": 3.7, "bond_A": 1.9, "bader_charge_e": -2.39}}, "mean_stress_in_the_plane_GPa": -8.1}, "gap_eV": {"r²SCAN+rVV10": 2.84, "HSE06": 3.65}}, "uniform_reversal": {"by the layered hexagonal structure": {"motion": "Each buckled layer flattens, and buckles the other way.", "barrier_meV_per_formula_unit": {"r²SCAN+rVV10": 513.6, "r²SCAN": 514.4, "PBEsol": 470.3, "LDA": 480.7, "HSE06": 509.2}, "polarisation_uC_per_cm2": {"r²SCAN+rVV10": 133.4, "r²SCAN": 133.0, "PBEsol": 132.6, "LDA": 134.7}, "steepest_slope_as_a_field_there_and_back_MV_per_cm": {"r²SCAN+rVV10": [41.1, 39.3], "r²SCAN": [41.2, 39.3], "PBEsol": [37.4, 35.7], "LDA": [38.7, 36.9]}, "reversed_state's_energy_meV_per_formula_unit": {"r²SCAN+rVV10": 18.5, "r²SCAN": 18.3, "PBEsol": 16.9, "LDA": 17.4}, "r²SCAN+rVV10": {"anions'_mean_travel_against_the_cations_A": 1.237, "effective_charge_of_an_anion_over_that_travel_e": -2.94, "images": {"charge_switched_uC_per_cm2": [0.0, 4.6, 16.5, 38.6, 67.5, 99.3, 132.4, 165.3, 197.1, 226.6, 249.1, 261.5, 266.8], "energy_meV_per_formula_unit": [0.0, 16.7, 77.6, 196.1, 347.8, 468.7, 513.5, 470.3, 353.5, 205.0, 90.6, 33.5, 18.5], "largest_force_left_eV_per_A": 0.06}}, "top": {"r²SCAN+rVV10": {"a_A": 3.139, "c_A": 4.698, "c_over_a": 1.497, "mean_u": 0.5, "least_and_most_buckling_of_a_column_A": [-0.02, 0.0], "volume_per_cation_site_A3": 20.04, "by_element": {"Al": {"coordination": 3.2, "bond_A": 1.795, "bader_charge_e": 2.51}, "Ca": {"coordination": 4.2, "bond_A": 2.144, "bader_charge_e": 1.35}, "Hf": {"coordination": 4.1, "bond_A": 2.01, "bader_charge_e": 2.34}, "N": {"coordination": 3.1, "bond_A": 1.815, "bader_charge_e": -2.4}}, "mean_stress_in_the_plane_GPa": -39.8}, "gap_eV": {"r²SCAN+rVV10": 2.42, "HSE06": 3.14}}}}, "lowest_free_path_found": {"search": "PET-MAD relaxed 10 paths, towards 1 reversed state. The one that was kept, by its r²SCAN+rVV10 top, began as the route by the layered hexagonal structure, taken by single columns. It has 19 high summits in PET-MAD, of which r²SCAN+rVV10 refined 2.", "barrier_meV_per_formula_unit": {"r²SCAN+rVV10": 80.6, "r²SCAN": 77.0, "PBEsol": 77.1, "LDA": 80.6, "HSE06": 76.2}, "r²SCAN+rVV10": {"barrier_eV_per_cell": 3.87, "barrier_over_the_lowest_uniform_one": 0.16, "columns_at_the_top": {"under a fifth of the way": 10, "on their way": 1, "over four fifths of the way": 13}}, "top": {"r²SCAN+rVV10": {"a_A": 3.139, "c_A": 5.195, "c_over_a": 1.655, "mean_u": 0.5128, "least_and_most_buckling_of_a_column_A": [-0.75, 0.74], "volume_per_cation_site_A3": 22.16, "by_element": {"Al": {"coordination": 3.9, "bond_A": 1.876, "bader_charge_e": 2.5}, "Ca": {"coordination": 3.9, "bond_A": 2.232, "bader_charge_e": 1.43}, "Hf": {"coordination": 4.1, "bond_A": 2.036, "bader_charge_e": 2.33}, "N": {"coordination": 3.7, "bond_A": 1.892, "bader_charge_e": -2.39}}, "mean_stress_in_the_plane_GPa": -9.6}, "gap_eV": {"r²SCAN+rVV10": 3.21, "HSE06": 4.07}}}, "changes": {"from": "AlN with Ca on 8.33% of the cation sites and Hf on 8.33% of the cation sites, as a (0001) film at 0% biaxial strain", "the barrier to uniform reversal by the layered hexagonal structure, in meV per formula unit": {"r²SCAN+rVV10": 149.3, "r²SCAN": 144.7, "PBEsol": 148.4, "LDA": 155.2, "HSE06": 146.2, "methods_agree_on_the_sign": "yes"}, "the barrier on the lowest free path found, in meV per formula unit": {"r²SCAN+rVV10": 6.5, "r²SCAN": 6.1, "PBEsol": 6.0, "LDA": 6.6, "HSE06": 5.8, "methods_agree_on_the_sign": "yes"}, "the polarisation that reverses by the layered hexagonal structure, in μC/cm²": {"r²SCAN+rVV10": 10.7, "r²SCAN": 10.4, "PBEsol": 11.1, "LDA": 11.5, "methods_agree_on_the_sign": "yes"}}, "r²SCAN+rVV10_structure_at_the_top_by_the_layered_hexagonal_structure": {"cell_A": [[9.417, 0.0, 0.0], [0.0, 10.873, 0.0], [0.0, 0.0, 9.397]], "fractional_positions": {"Al": "0.0028 0.0003 0.9747; 0.1591 0.2447 0.9745; 0.9977 0.1623 0.2164; 0.1659 0.4108 0.2000; 0.9907 0.9986 0.4663; 0.1516 0.2518 0.4637; 0.9932 0.1644 0.7245; 0.1578 0.4020 0.7303; 0.0067 0.5022 0.9575; 0.1691 0.7590 0.9459; 0.0069 0.6749 0.2036; 0.1655 0.9235 0.2441; 0.9939 0.5078 0.4831; 0.1625 0.7495 0.4926; 0.9989 0.6670 0.7334; 0.1587 0.9247 0.6986; 0.3224 0.9954 0.9716; 0.4998 0.2485 0.9684; 0.3301 0.1715 0.1935; 0.5028 0.4045 0.2103; 0.5145 0.2496 0.4713; 0.3250 0.1625 0.7490; 0.3346 0.4903 0.9536; 0.4954 0.7452 0.9448; 0.4938 0.9289 0.2454; 0.5023 0.7509 0.4940; 0.4987 0.9264 0.7005; 0.8369 0.2559 0.9619; 0.6671 0.1614 0.1963; 0.6731 0.9989 0.4720; 0.8301 0.2472 0.4801; 0.6712 0.1586 0.7452; 0.8436 0.4174 0.7209; 0.6715 0.5039 0.9485; 0.8396 0.7480 0.9572; 0.8362 0.9211 0.2042; 0.6792 0.5072 0.4934; 0.8394 0.7557 0.4843; 0.6778 0.6779 0.7192; 0.8369 0.9194 0.7369", "Ca": "0.3301 0.0314 0.4742; 0.5200 0.4007 0.7222; 0.3323 0.6600 0.7188; 0.6520 0.9903 0.9700", "Hf": "0.3271 0.6624 0.2168; 0.3309 0.4703 0.4754; 0.8405 0.4170 0.2235; 0.6674 0.6756 0.2217", "N": "0.9996 0.0018 0.2241; 0.1581 0.2474 0.2011; 0.9953 0.1638 0.4715; 0.1338 0.4104 0.4580; 0.9950 0.0041 0.7166; 0.1576 0.2411 0.7362; 0.9927 0.1651 0.9690; 0.1677 0.4124 0.9729; 0.0186 0.5131 0.2085; 0.1602 0.7625 0.2182; 0.9981 0.6674 0.4766; 0.1504 0.9110 0.4689; 0.0055 0.4997 0.7316; 0.1482 0.7633 0.7201; 0.0064 0.6663 0.9598; 0.1603 0.9185 0.9745; 0.3281 0.0095 0.2225; 0.5018 0.2425 0.1977; 0.3325 0.2301 0.4670; 0.5338 0.4119 0.4604; 0.3257 0.9994 0.7236; 0.4987 0.2148 0.7414; 0.3286 0.1650 0.9752; 0.5046 0.4191 0.9722; 0.3350 0.4768 0.2313; 0.4921 0.7667 0.2283; 0.3325 0.6643 0.4641; 0.5108 0.9133 0.4734; 0.3186 0.4717 0.6992; 0.5206 0.7611 0.7105; 0.3295 0.6558 0.9752; 0.4644 0.8973 0.9721; 0.6667 0.9977 0.2258; 0.8324 0.2392 0.2244; 0.6698 0.1628 0.4686; 0.8364 0.4171 0.4676; 0.6724 0.9972 0.7152; 0.8298 0.2542 0.7187; 0.6733 0.1840 0.9722; 0.8393 0.4216 0.9769; 0.6567 0.4969 0.2136; 0.8490 0.7575 0.2162; 0.6730 0.6699 0.4646; 0.8323 0.9148 0.4675; 0.6984 0.5183 0.7274; 0.8399 0.7551 0.7253; 0.6671 0.6704 0.9755; 0.8519 0.9072 0.9732"}}, "run_times": ["one route's r²SCAN+rVV10 relaxations and elastic bands in our DFT code, with starts and steps from PET-MAD (96 atoms): 701 s on 8 vCPUs (AMD EPYC 9755).", "a search for paths with PET-MAD, and its r²SCAN+rVV10 saddles in our DFT code, 2 runs (96 atoms): 2,635 to 6,851 s each on 16 vCPUs (Intel Xeon 6975P-C, Intel Xeon Platinum 8488C).", "r²SCAN+rVV10 single points in our DFT code, with a search for lower electronic states and Bader charges (96 atoms): 574 s on 8 vCPUs (AMD EPYC 9755).", "the phases, bands and saddle relaxed again in r²SCAN, in our DFT code, with steps from PET-MAD (96 atoms): 637 s on 8 vCPUs (AMD EPYC 9755).", "r²SCAN single points in our DFT code, with a search for lower electronic states (96 atoms): 188 s on 8 vCPUs (AMD EPYC 9755).", "the phases, bands and saddle relaxed again in PBEsol, in our DFT code, with steps from PET-MAD (96 atoms): 614 s on 8 vCPUs (AMD EPYC 9755).", "PBEsol single points in our DFT code, with a search for lower electronic states (96 atoms): 75 s on 8 vCPUs (AMD EPYC 9755).", "the phases, bands and saddle relaxed again in LDA, in our DFT code, with steps from PET-MAD (96 atoms): 424 s on 8 vCPUs (AMD EPYC 9755).", "LDA single points in our DFT code, with a search for lower electronic states (96 atoms): 47 s on 8 vCPUs (AMD EPYC 9755).", "HSE06 single points in our DFT code, with a search for lower electronic states (96 atoms): 26 s on one H100.", "r²SCAN+rVV10 single points in our DFT code, with a search for lower electronic states and Berry phases (96 atoms): 410 s on 8 vCPUs (AMD EPYC 9755).", "r²SCAN single points in our DFT code, with a search for lower electronic states and Berry phases (96 atoms): 435 s on 8 vCPUs (AMD EPYC 9755).", "PBEsol single points in our DFT code, with a search for lower electronic states and Berry phases (96 atoms): 120 s on 8 vCPUs (AMD EPYC 9755).", "LDA single points in our DFT code, with a search for lower electronic states and Berry phases (96 atoms): 90 s on 8 vCPUs (AMD EPYC 9755)."]}